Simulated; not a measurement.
{"formula": "CuCrO2", "space_group": "R-3m", "property": "the optical frequencies, with the atoms that move in each", "method": {"name": "lattice dynamics at Γ, starting from the crystal as relaxed in vdW-DF2", "program": "VASP 6.6.1", "run_in": "vdW-DF2", "as_run": ["VASP calculated the vibrations at Γ from displacements in vdW-DF2, for the relaxed crystal, in its magnetic order and averaged over that order's domains."], "in_general": "The harmonic frequencies at the zone centre of the primitive cell are calculated in the ground state's own method and magnetic order, for a metal or an insulator. They leave out the longitudinal shift, anharmonicity and the rest of the zone, so they can't show that a crystal is stable. Against 15 or more crystals' measurements, r²SCAN's and HSE06's highest frequency was typically 2 or 3% off, more if soft. Our DFT code gives the force constants, or VASP the forces on displaced atoms, from which our own scripts take them. The scripts impose the crystal's symmetry and the acoustic sum rule, and find the modes."}, "notes": ["VASP calculated the vibrations at Γ from displacements in vdW-DF2, for the relaxed crystal, in its magnetic order and averaged over that order's domains."], "values": {"lowest_optical_vibration_at_Γ_in_cm⁻¹": 138, "highest_vibration_at_Γ_without_the_longitudinal_shift_in_cm⁻¹": 624}, "structure": {"cell": {"a": 3.054, "c": 17.542}, "sites": [["Cu", "3a", 0, 0, 0], ["Cr", "3b", 0, 0, 0.5], ["O", "6c", 0, 0, 0.108]], "relaxed_in": "vdW-DF2", "starting_structure": "a measured one from the Crystallography Open Database"}, "notes_on_the_results": {"notes": ["Optical vibrations at Γ in cm⁻¹, each with the element that has the largest share of its kinetic energy: 138 (×2, 56% Cu), 343 (52% Cr), 411 (×2, 100% O), 447 (×2, 69% O), 608 (78% O), 624 (100% O). In a polar crystal these are the transverse frequencies.", "Each element's frequency in cm⁻¹, if one of its atoms moved in every primitive cell, all in step, with the other atoms held, as a root mean square over sites and directions: Cu 195, Cr 286 and O 464. That leaves out the forces between an atom and its own copies, the nearest 3.1 Å away, so an atom that moved alone could be far faster. The root mean square of all the frequencies at Γ, with the three acoustic ones as zero, is 371 cm⁻¹."]}, "run_times": {"this_calculation": ["VASP, vdW-DF2 forces in one displaced cell for Γ phonons, 12 runs (16 atoms, 80 k-points, spin-polarised): 6.5 to 8.4 min each on 16 vCPUs, summing to 91 min."]}}